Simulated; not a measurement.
{"about": "The threshold displacement energy is the least kinetic energy that one atom of a crystal has to be given for a defect to be left behind. It decides which ions and electrons damage the crystal in plasma etching, ion implantation and electron microscopy, and it depends strongly on the direction of the kick.", "case": "O, bonded to 3 Hf, in HfO2 (monoclinic baddeleyite structure), kicked in one direction (random direction 1, along [−0.48 0.21 1], 46° from pointing at a bonded neighbour)", "series": ["Displacing O, bonded to 3 Hf, in HfO2 (monoclinic baddeleyite structure), as the kick's direction (indexed in axes of about 5.1, 5.2 and 5.3 Å, with β = 99°) changes", "Displacing an atom X, bonded to 3 A, in crystals AX2 of the monoclinic baddeleyite structure, with the kick's direction fixed (random direction 1, along [−0.48 0.21 1], 46° from pointing at a bonded neighbour), as the crystal changes"], "method": "Born–Oppenheimer molecular dynamics in r²SCAN, in VASP (plane waves to 400 eV, the PAW files Hf_pv, O_GW_new, the Γ point alone, no spin, and Gaussian smearing of 0.1 eV), in a cell of 192 atoms at the lattice constants of r²SCAN. One atom of the relaxed crystal is given the kick, and our own velocity Verlet integrator moves the atoms on VASP's forces. Friction on the half of the atoms that lie farthest from the kick stands in for the rest of the crystal. A trajectory ends once every atom is back on a site of its own element, though not necessarily its first one, or once the damage has stopped changing. What is left is then relaxed, and counts as damage if an atom is still out of place and the cell lies over 0.5 eV above the perfect one. The kick is raised in strides of 20%, or more while no atom gets far, and the first stride that leaves damage is halved. Where an atom first went over 1.8 bonds and came back, at under two thirds of the threshold, the kicks 9.5% on either side are tried too.", "limits": "The nuclei are classical and start at rest, with no thermal or zero-point motion, which would blur the threshold. The electrons stay in their lowest state without spin, so excited states and doping play no part. The cell as a whole is neutral, though a vacancy and an interstitial in it can take opposite charges. Damage counts as lasting if it's still there at the end, however small the barrier to its healing, so much of it may not survive at room temperature. A stronger kick doesn't always leave more damage, and a narrow window of damage can be missed between the kicks that were tried, or below them.", "tests_of_the_method": "The cell's size, the friction and the rules for ending a trajectory were tested without DFT, on 180 thresholds in eight classical models of Si, diamond, SiC, GaN, CdTe, quartz and MgO, against longer runs in cells of about 4,000 atoms with no friction, and with the damage relaxed in both. Of the thresholds for any damage, 60% were the same and 86% within 20%, but 8% differed by over a factor of 1.5, and those for a vacancy and an interstitial did about as well. In the same models a search in steps of 9.5% found a lower window of damage in a tenth of the cases, a median 30% lower. The PAW files' errors at short range are from two free atoms' energy in r²SCAN, in VASP at 400 eV, less that with all electrons, in PySCF. Of 24 relaxed vacancy–interstitial pairs that were drawn at random (in Al2O3, AlN, GaAs, Ge, MgO, Si3N4, SiC, SiGe, SiO2), and run for 0.5 ps at about 250 K, 24 lasted. ", "lab_check": "In oxides this method missed its check against measurements. It sets r²SCAN's least threshold for a vacancy and an interstitial, over 10 to 16 directions, against one study's least threshold for each atom, as measured by irradiation with electrons: Al in Al2O3, 16.4 against 18 eV (−9%, Radiation Effects 74, 181 (1983)); O in Al2O3, 21.6 against 76 eV (−72%, Radiation Effects 74, 181 (1983)); O in MgO, 19.7 against 49 eV (−60%, J. Chem. Phys. 90, 807 (1989)). Other measurements for O in Al2O3 run from 40 to 90 eV. The median error is 60%, against a pass mark of 25%. Of the 3 pairs whose measured values differ by a factor of 1.5 or more, 3 are in the right order, against a mark of 80%, and the error in their log ratios is 81% of those ratios' size, against a mark of 50%. That is 3 of the 6 atoms that were planned, and the rest were left out for their cost and their little use in chips. Our damage may be among any element and has to last only a picosecond or less, whereas a measurement is put down to one element, and sees only defects that last far longer. The cause of the miss isn't known. These lowest pairs were each run for 0.5 ps at about 280 K and at 890 K. That of O in Al2O3 healed in one of its two runs, but the next lowest, at 23.7 eV, lasted, as did the other two.", "crystal_in_r²SCAN": {"name": "HfO2 (monoclinic baddeleyite structure)", "axes_in_which_directions_are_indexed_Å": {"a": [5.091, 0.0, -0.01], "b": [0.0, 5.159, 0.0], "c": [-0.857, 0.0, 5.198]}, "volume_per_atom_Å³": 11.37, "masses_Da": {"Hf": 178.49, "O": 16.0}, "shortest_distance_between_the_supercell's_images_Å": 13.4, "the_struck_atom's_bonds_Å": {"Hf": [2.03, 2.04, 2.13]}, "the_struck_atom's_Bader_charge": -1.28, "mean_Bader_charges": {"Hf": 2.63, "O": -1.32}}, "direction": {"name": "random direction 1, along [−0.48 0.21 1], 46° from pointing at a bonded neighbour", "unit_vector": [-0.525, 0.174, 0.833], "atoms_near_its_line": [{"element": "Hf", "ahead_Å": 1.46, "aside_Å": 1.41}, {"element": "O", "ahead_Å": 2.54, "aside_Å": 1.11}, {"element": "O", "ahead_Å": 2.9, "aside_Å": 1.42}, {"element": "Hf", "ahead_Å": 3.48, "aside_Å": 1.33}]}, "threshold_displacement_energy_in_r²SCAN": {"for_any_lasting_damage": {"eV": 84.8, "between_eV": [81.0, 88.7]}, "for_a_vacancy_and_an_interstitial": {"eV": 84.8, "between_eV": [81.0, 88.7]}, "about": "Each is the middle of the two kicks that it lies between. The second needs an empty site: one that is left over when as many sites as possible are each given an atom of their own, within 0.8 of their shortest bond, or 0.65 for an atom of another element that has a nearer site. The second is usually sought up to three times the first, or 153 eV. The first also counts switched bonds and swapped atoms, if they cost over 0.5 eV. Either counts damage among any of the crystal's elements, and not only the struck one."}, "kicks_tried_in_r²SCAN": [{"kick_eV": 11.9, "outcome": "no damage: the crystal healed", "farthest_move_of_the_struck_atom_Å": 2.02, "most_kinetic_energy_of_another_atom_eV": 1.5, "fs": 94, "steps": 42, "drift_in_energy_as_percent_of_the_kick": 1.9}, {"kick_eV": 14.3, "outcome": "no damage: the crystal healed", "farthest_move_of_the_struck_atom_Å": 2.16, "most_kinetic_energy_of_another_atom_eV": 1.8, "fs": 93, "steps": 45, "drift_in_energy_as_percent_of_the_kick": 1.4}, {"kick_eV": 17.2, "outcome": "no damage: the crystal healed", "farthest_move_of_the_struck_atom_Å": 2.24, "most_kinetic_energy_of_another_atom_eV": 2.1, "fs": 95, "steps": 50, "drift_in_energy_as_percent_of_the_kick": 1.0}, {"kick_eV": 20.6, "outcome": "no damage: the crystal healed", "farthest_move_of_the_struck_atom_Å": 2.29, "most_kinetic_energy_of_another_atom_eV": 3.0, "fs": 96, "steps": 57, "drift_in_energy_as_percent_of_the_kick": 1.0}, {"kick_eV": 24.8, "outcome": "no damage: the crystal healed", "farthest_move_of_the_struck_atom_Å": 2.34, "most_kinetic_energy_of_another_atom_eV": 3.7, "fs": 91, "steps": 68, "drift_in_energy_as_percent_of_the_kick": 0.9}, {"kick_eV": 29.7, "outcome": "no damage: the crystal healed", "farthest_move_of_the_struck_atom_Å": 2.4, "most_kinetic_energy_of_another_atom_eV": 2.8, "fs": 83, "steps": 76, "drift_in_energy_as_percent_of_the_kick": 0.7}, {"kick_eV": 35.7, "outcome": "no damage: the crystal healed", "farthest_move_of_the_struck_atom_Å": 2.54, "most_kinetic_energy_of_another_atom_eV": 4.8, "fs": 220, "steps": 131, "drift_in_energy_as_percent_of_the_kick": 0.3}, {"kick_eV": 42.8, "outcome": "no damage: the crystal healed, after 2 O atoms had changed places", "farthest_move_of_the_struck_atom_Å": 4.48, "most_kinetic_energy_of_another_atom_eV": 7.6, "fs": 450, "steps": 221, "drift_in_energy_as_percent_of_the_kick": 1.6}, {"kick_eV": 51.4, "outcome": "no damage: the crystal healed, after 2 O atoms had changed places", "farthest_move_of_the_struck_atom_Å": 4.08, "most_kinetic_energy_of_another_atom_eV": 10.8, "fs": 239, "steps": 164, "drift_in_energy_as_percent_of_the_kick": 0.3}, {"kick_eV": 61.6, "outcome": "no damage: the crystal healed, after 4 O atoms had changed places", "farthest_move_of_the_struck_atom_Å": 5.74, "most_kinetic_energy_of_another_atom_eV": 13.3, "fs": 436, "steps": 225, "drift_in_energy_as_percent_of_the_kick": -0.1}, {"kick_eV": 74.0, "outcome": "no damage: the crystal healed, after 2 O atoms had changed places", "farthest_move_of_the_struck_atom_Å": 4.55, "most_kinetic_energy_of_another_atom_eV": 14.4, "fs": 246, "steps": 184, "drift_in_energy_as_percent_of_the_kick": -0.5}, {"kick_eV": 81.0, "outcome": "no damage: the crystal healed, after 7 O atoms had changed places", "farthest_move_of_the_struck_atom_Å": 4.51, "most_kinetic_energy_of_another_atom_eV": 18.0, "fs": 359, "steps": 219, "drift_in_energy_as_percent_of_the_kick": -0.5}, {"kick_eV": 88.7, "outcome": "damage (empty sites: 1 O; atoms between sites or sharing one: 2 O)", "farthest_move_of_the_struck_atom_Å": 5.01, "most_kinetic_energy_of_another_atom_eV": 15.7, "stored_energy_eV": 5.07, "fs": 807, "steps": 350, "drift_in_energy_as_percent_of_the_kick": -0.7}], "course_of_the_weakest_damaging_kick_in_r²SCAN": {"kick_eV": 88.7, "columns": ["fs", "the struck atom's distance from its site, Å", "its kinetic energy, eV", "the cell's potential energy, eV"], "rows": [[2.41, 0.78, 83.02, 5.69], [3.82, 1.21, 76.31, 12.28], [5.65, 1.76, 72.86, 15.12], [8.3, 2.52, 60.16, 26.39], [12.55, 3.15, 42.72, 28.58], [18.33, 3.75, 52.88, 16.98], [27.49, 5.0, 2.7, 54.35], [41.47, 4.32, 12.17, 32.74], [61.79, 4.18, 5.23, 42.77], [92.92, 4.58, 0.23, 59.32], [138.65, 3.85, 1.34, 53.69], [207.67, 4.06, 0.1, 42.59], [313.81, 4.46, 0.42, 30.7], [469.51, 4.34, 0.09, 25.91], [702.0, 4.13, 0.21, 16.78]], "highest_potential_energy": {"eV": 61.64, "as_percent_of_the_kick": 69, "fs": 10.3, "the_struck_atom's_distance_from_its_site_Å": 2.95}, "most_kinetic_energy_of_another_atom": {"element": "O", "eV": 15.69, "fs": 55.2}, "closest_approaches_Å": {"Hf–Hf": 2.6, "Hf–O": 1.09, "O–O": 0.98}, "error_of_the_PAW_files_for_two_free_atoms_that_close_as_percent_of_the_kick": {"Hf–O": 5.3, "O–O": 0.9}}, "what_it_leaves_in_r²SCAN": {"kick_eV": 88.7, "the_struck_atom_ends": "on another site of its own element, 4.3 Å from its start", "empty_sites": [{"element": "O", "from_the_struck_atom's_site_Å": 0.0}], "atoms_out_of_place": 2, "those_atoms": [{"atom": "another O (number 137)", "moved_Å": 2.48, "nearest_site": "O", "from_that_site_Å": 0.95, "from_the_nearest_empty_site_or_its_periodic_image_Å": 7.43, "neighbours_Å": [["Hf", 2.09], ["Hf", 2.09], ["Hf", 2.12]]}, {"atom": "another O (number 20)", "moved_Å": 1.43, "nearest_site": "O", "from_that_site_Å": 1.43, "from_the_nearest_empty_site_or_its_periodic_image_Å": 6.82, "neighbours_Å": [["Hf", 2.08], ["Hf", 2.09], ["Hf", 2.15]]}], "atoms_that_took_a_like_atom's_site": 2, "stored_energy_eV": 5.07, "stored_as_percent_of_the_kick": 6}, "energies_by_method": {"about": "Single points in VASP, without spin, on the r²SCAN structures from the kick of 88.7 eV, each less the perfect cell's energy in the same method. They show how far the methods agree on the energies behind the threshold, and aren't thresholds themselves.", "potential_energy_of_its_highest_frame": {"r²SCAN": {"eV": 61.63}, "PBEsol": {"eV": 60.48, "percent_over_r²SCAN": -1.9}, "RPBE": {"eV": 61.64, "percent_over_r²SCAN": 0.0}, "HSE06": {"eV": 61.75, "percent_over_r²SCAN": 0.2}, "with_other_settings": {"r²SCAN on four k-points": {"eV": 61.64, "percent_over_r²SCAN": 0.0}, "r²SCAN at 900 eV, with the PAW files Hf_sv_GW, O_h_GW": {"eV": 60.55, "percent_over_r²SCAN": -1.7}}, "the_methods_agree_on_its_sign": true}, "energy_stored_in_the_relaxed_damage": {"r²SCAN": {"eV": 5.07}, "PBEsol": {"eV": 4.85, "percent_over_r²SCAN": -4.4}, "RPBE": {"eV": 4.94, "percent_over_r²SCAN": -2.5}, "HSE06": {"eV": 5.19, "percent_over_r²SCAN": 2.3}, "with_other_settings": {"r²SCAN on four k-points": {"eV": 5.07, "percent_over_r²SCAN": 0.0}, "r²SCAN at 900 eV, with the PAW files Hf_sv_GW, O_h_GW": {"eV": 5.2, "percent_over_r²SCAN": 2.5}}, "the_methods_agree_on_its_sign": true}, "spin": "In r²SCAN, a start from parallel moments on the atoms around the damage finds no lower state with spin."}, "projectiles_from_r²SCAN's_threshold_for_any_damage": {"about": "The least energy with which each could hand a free atom of this element 84.8 eV, in one head-on collision. These aren't a real ion's thresholds: it loses energy on its way in and pushes on several atoms at once, but in a compound can hand on more by way of another element's atom.", "ions_eV": {"H": 380.0, "He": 132.0, "B": 88.1, "F": 85.4, "Ar": 104.0, "As": 146.0, "Xe": 219.0}, "electron_keV": 434.0}, "doubts": ["Some of these results are doubtful; see the notes after them."], "structures": {"about": "Lengths are in Å, positions are Cartesian, and atoms are counted from 0.", "primitive_cell": {"symbols": ["Hf", "Hf", "Hf", "Hf", "O", "O", "O", "O", "O", "O", "O", "O"], "cell": [[5.0915, 0.0, -0.0104], [0.0, 5.1587, 0.0], [-0.8572, 0.0, 5.1976]], "positions": [[0.4599, 0.216, 4.1151], [3.7744, 4.9427, 1.0721], [3.3457, 2.7954, 3.6709], [0.8885, 2.3634, 1.5163], [0.2476, 3.8289, 0.1092], [3.9866, 1.3299, 5.078], [4.4152, 1.2495, 2.4792], [-0.181, 3.9092, 2.708], [2.0543, 0.856, 0.8077], [2.1799, 4.3027, 4.3795], [2.6085, 3.4354, 1.7807], [1.6257, 1.7234, 3.4065]]}, "struck_atom_of_the_primitive_cell": 8, "supercell_in_primitive_vectors": [[2, 0, 2], [1, -1, -2], [2, 2, 0]], "struck_atom_of_the_supercell": {"number": 8, "starts_at": [2.055, 0.856, 0.809]}, "supercell_after_the_kick_of_88.7_eV": {"symbols": ["Hf", "Hf", "Hf", "Hf", "O", "O", "O", "O", "O", "O", "O", "O", "Hf", "Hf", "Hf", "Hf", "O", "O", "O", "O", "O", "O", "O", "O", "Hf", "Hf", "Hf", "Hf", "O", "O", "O", "O", "O", "O", "O", "O", "Hf", "Hf", "Hf", "Hf", "O", "O", "O", "O", "O", "O", "O", "O", "Hf", "Hf", "Hf", "Hf", "O", "O", "O", "O", "O", "O", "O", "O", "Hf", "Hf", "Hf", "Hf", "O", "O", "O", "O", "O", "O", "O", "O", "Hf", "Hf", "Hf", "Hf", "O", "O", "O", "O", "O", "O", "O", "O", "Hf", "Hf", "Hf", "Hf", "O", "O", "O", "O", "O", "O", "O", "O", "Hf", "Hf", "Hf", "Hf", "O", "O", "O", "O", "O", "O", "O", "O", "Hf", "Hf", "Hf", "Hf", "O", "O", "O", "O", "O", "O", "O", "O", "Hf", "Hf", "Hf", "Hf", "O", "O", "O", "O", "O", "O", "O", "O", "Hf", "Hf", "Hf", "Hf", "O", "O", "O", "O", "O", "O", "O", "O", "Hf", "Hf", "Hf", "Hf", "O", "O", "O", "O", "O", "O", "O", "O", "Hf", "Hf", "Hf", "Hf", "O", "O", "O", "O", "O", "O", "O", "O", "Hf", "Hf", "Hf", "Hf", "O", "O", "O", "O", "O", "O", "O", "O", "Hf", "Hf", "Hf", "Hf", "O", "O", "O", "O", "O", "O", "O", "O"], "cell": [[8.4685, 0.0, 10.3744], [6.806, -5.1587, -10.4056], [10.183, 10.3175, -0.0208]], "positions": [[0.46, 0.21, 4.12], [3.77, 4.94, 1.03], [3.34, 2.82, 3.69], [0.76, 2.55, 1.62], [0.19, 3.86, 0.09], [3.96, 1.34, 5.06], [4.41, 1.21, 2.47], [4.05, 6.47, 5.08], [-0.21, 3.94, 2.7], [2.06, 4.24, 4.44], [2.58, 3.4, 1.73], [1.69, 1.59, 3.23], [6.57, 0.24, -1.24], [9.72, 4.93, -4.11], [9.28, 2.86, -1.45], [6.96, 2.28, -3.64], [6.19, 3.81, -5.1], [9.91, 1.34, -0.1], [10.31, 1.31, -2.71], [5.76, 3.94, -2.51], [7.59, 0.34, -3.13], [8.22, 4.49, -0.83], [8.55, 3.5, -3.31], [7.42, 2.07, -1.47], [5.56, 0.25, 4.11], [8.86, 4.99, 1.09], [8.44, 2.8, 3.66], [6.02, 2.34, 1.47], [5.34, 3.83, 0.09], [9.06, 1.34, 5.08], [9.51, 1.25, 2.49], [4.87, 3.87, 2.69], [7.11, 0.75, 0.83], [7.28, 4.3, 4.36], [7.73, 3.42, 1.72], [6.71, 1.74, 3.38], [4.73, 0.22, 9.3], [8.02, 4.95, 6.24], [7.57, 2.83, 8.84], [5.07, 2.44, 6.69], [4.46, 3.83, 5.27], [8.59, 1.3, 10.39], [8.61, 1.24, 7.67], [4.05, 3.93, 7.92], [6.27, 0.9, 5.98], [6.37, 4.3, 9.56], [6.84, 3.46, 6.98], [5.89, 1.73, 8.6], [5.53, 5.35, 4.12], [8.9, 10.1, 1.08], [8.43, 7.95, 3.66], [5.97, 7.51, 1.54], [5.38, 8.99, 0.12], [9.1, 6.49, 5.05], [9.55, 6.45, 2.46], [4.87, 9.01, 2.74], [7.13, 6.02, 0.83], [7.27, 9.47, 4.36], [7.71, 8.61, 1.76], [6.73, 6.88, 3.41], [11.45, 0.23, -1.12], [14.82, 4.94, -4.15], [14.37, 2.8, -1.58], [11.91, 2.35, -3.71], [11.27, 3.83, -5.08], [15.01, 1.33, -0.18], [15.47, 1.25, -2.77], [10.88, 3.94, -2.49], [13.13, 0.87, -4.42], [13.2, 4.29, -0.84], [13.64, 3.44, -3.45], [12.66, 1.71, -1.83], [10.64, 0.22, 4.12], [13.97, 4.94, 1.05], [13.53, 2.8, 3.66], [11.06, 2.38, 1.52], [10.45, 3.86, 0.13], [14.19, 1.29, 5.06], [14.58, 1.28, 2.43], [10.0, 3.93, 2.7], [12.22, 0.9, 0.77], [12.37, 4.3, 4.36], [12.78, 3.46, 1.78], [11.81, 1.72, 3.4], [9.76, 0.13, 9.15], [13.13, 4.92, 6.26], [12.71, 2.77, 8.84], [10.22, 2.37, 6.7], [9.59, 3.83, 5.29], [13.29, 1.3, 10.27], [13.68, 1.28, 7.66], [9.14, 3.89, 7.87], [11.37, 0.85, 6.01], [11.5, 4.27, 9.53], [11.92, 3.43, 6.96], [10.94, 1.7, 8.64], [11.5, 5.39, -1.1], [14.84, 10.11, -4.12], [14.38, 7.95, -1.54], [11.93, 7.51, -3.72], [11.27, 8.98, -5.11], [15.04, 6.47, -0.15], [15.43, 6.41, -2.73], [10.84, 9.05, -2.56], [13.1, 6.01, -4.41], [13.2, 9.53, -0.71], [13.6, 8.64, -3.4], [12.65, 6.91, -1.81], [10.67, 5.39, 4.09], [14.24, 10.01, 1.06], [13.55, 7.97, 3.65], [11.12, 7.56, 1.49], [10.5, 9.02, 0.07], [14.18, 6.49, 5.05], [14.6, 6.4, 2.45], [10.02, 9.09, 2.67], [12.29, 6.07, 0.78], [12.35, 9.43, 4.39], [12.8, 8.76, 1.79], [11.85, 6.89, 3.36], [9.81, 5.38, 9.24], [13.1, 10.11, 6.25], [12.69, 7.95, 8.84], [10.24, 7.52, 6.67], [9.58, 8.98, 5.27], [13.31, 6.48, 10.25], [13.75, 6.42, 7.65], [9.16, 9.07, 7.86], [11.41, 6.03, 5.97], [11.52, 9.45, 9.55], [11.95, 8.61, 6.96], [10.98, 6.88, 8.54], [15.73, 0.32, 4.03], [19.06, 4.9, 1.06], [18.51, 2.7, 3.68], [16.16, 2.34, 1.39], [15.51, 3.84, 0.03], [16.8, 1.51, 5.37], [19.7, 1.21, 2.44], [15.12, 3.89, 2.66], [17.36, 0.87, 0.64], [17.41, 4.24, 4.38], [17.86, 3.43, 1.74], [17.01, 1.5, 3.03], [16.6, 5.36, -1.13], [19.58, 10.25, -4.09], [19.51, 7.92, -1.56], [17.03, 7.54, -3.71], [16.38, 8.98, -5.12], [20.15, 6.47, -0.14], [20.59, 6.4, -2.74], [15.89, 9.02, -2.51], [18.17, 6.0, -4.44], [18.39, 9.45, -0.84], [18.85, 8.41, -3.5], [17.76, 6.88, -1.81], [15.73, 5.34, 4.1], [19.05, 10.09, 1.07], [18.63, 7.94, 3.65], [16.22, 7.45, 1.49], [15.6, 8.93, 0.06], [19.26, 6.47, 5.05], [19.7, 6.38, 2.45], [15.18, 9.03, 2.67], [17.34, 5.96, 0.77], [17.44, 9.46, 4.33], [17.92, 8.53, 1.74], [16.93, 6.83, 3.38], [14.88, 5.38, 9.28], [18.15, 10.11, 6.21], [17.75, 7.94, 8.83], [15.3, 7.53, 6.67], [14.67, 9.0, 5.27], [18.43, 6.53, 10.27], [18.82, 6.43, 7.65], [14.26, 9.08, 7.88], [16.48, 6.02, 5.99], [16.68, 9.52, 9.54], [17.02, 8.6, 6.94], [16.01, 6.94, 8.6], [20.8, 5.33, 4.08], [24.08, 10.14, 0.99], [23.66, 7.95, 3.67], [21.26, 7.52, 1.48], [20.65, 8.99, 0.1], [24.35, 6.48, 5.04], [24.74, 6.45, 2.46], [20.19, 9.06, 2.69], [22.5, 6.06, 0.76], [22.53, 9.46, 4.37], [22.97, 8.62, 1.76], [21.97, 6.88, 3.39]]}}, "notes_on_the_results": {"doubts": ["At 81.0 eV a Hf–O distance fell to 1.09 Å, where these PAW files put two free atoms' energy 4.7 eV (6% of the kick) over that with all electrons.", "At 88.7 eV a Hf–O distance fell to 1.09 Å, where these PAW files put two free atoms' energy 4.7 eV (5% of the kick) over that with all electrons."]}, "run_times": ["r²SCAN relaxation of the crystal's own cell in VASP (12 atoms): 1,256 s on 16 vCPUs (AMD EPYC).", "r²SCAN relaxation in VASP (192 atoms): 913 s on 32 vCPUs (AMD EPYC).", "a leg of a r²SCAN trajectory in VASP, 37 runs (192 atoms): 694 to 8,180 s each on 32 vCPUs (AMD EPYC, Intel Xeon).", "r²SCAN relaxation after a trajectory, in VASP (192 atoms): 1,175 s on 32 vCPUs (Intel Xeon).", "single points in VASP (r²SCAN, PBEsol, RPBE), 3 runs (192 atoms): 364 to 474 s each on 32 vCPUs (AMD EPYC, Intel Xeon).", "single point in VASP (r²SCAN), 7 runs (192 atoms): 340 to 1,182 s each on 32 vCPUs (AMD EPYC, Intel Xeon).", "single points in VASP (r²SCAN, HSE06), 3 runs (192 atoms): 2,518 to 4,360 s each on 32 vCPUs (AMD EPYC).", "r²SCAN single point in VASP, with Bader's charges by critic2 (192 atoms): 284 s on 32 vCPUs (AMD EPYC)."]}